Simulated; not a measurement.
{"formula": "La6Zn5Ge", "space_group": "Cmmm", "property": "magnetic ground state among collinear orders", "method": {"name": "r²SCAN", "program": "dft", "known_error": "On metals with no moment on V to Ni or in an f shell in our tests, it told rightly whether a magnet has a net moment or is an antiferromagnet in 4 of 7, gave moments to 7 of 18 that have no magnetic order, and made weak magnets' moments several times too large. Its competing phases and elements may have used any of our builds. Put on one zero, their energies agreed within 0.13 meV per atom in nine of ten, but about one magnetic run in fifty ended in another state."}, "values": {"magnetic_order": "none", "kind_of_order_is_decided_in_this_method": true, "net_moment_μB_per_formula_unit": 0.0}, "structure": {"cell": {"a": 5.295, "b": 15.983, "c": 7.513}, "sites": [["La", "4k", 0, 0, 0.2599], ["La", "8n", 0, 0.3367, 0.2495], ["Zn", "2b", 0.5, 0, 0], ["Zn", "4i", 0, 0.1681, 0], ["Zn", "4j", 0, 0.1788, 0.5], ["Ge", "2c", 0.5, 0, 0.5]], "relaxed_in": "r²SCAN", "starting_structure": "a calculated one from the Alexandria database"}, "ground_state": {"method": "r²SCAN", "program": "dft", "energy_above_hull_meV_per_atom": 40}, "notes_on_the_results": {"notes": ["No lower state came from starting with parallel or opposed spins."]}}